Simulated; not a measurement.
{"material": "amorphous Hf₅₀La₅₀ oxide", "family": "amorphous high-κ oxides", "design": {"base": "Hf", "second": "La", "second_percent": 50, "third": null, "third_percent": 0, "fourth": null, "fourth_percent": 0, "nitrogen": 0}, "nominal_atomic_percent": {"Hf": 18.18, "La": 18.18, "O": 63.64}, "method": "The learned potential PET-MAD-S 1.6 cooled 6 melts of about 99 atoms (starting temperature 4400 to 4500 K) at 97 to 290 K/ps, with its pressure corrected to DFT's, to 45% of their starting temperature, and then to 300 K in a few ps. r²SCAN+rVV10 then relaxed each glass's atoms and volume at 0 K. Springs kept the hot anions from pairing. So fast a quench leaves more disorder than a real glass has, and the composition may really crystallise or unmix. VASP then calculated the cells in r²SCAN+rVV10 at one k-point, without spin. A learned potential proposes how the ions follow a strain or a field, and directions in which it slides are pinned. That can leave one cell's modulus a fifth too high. The moduli are Voigt's averages, an upper bound. Neighbours are counted within 1.32 times the cation's usual distance to its three nearest anions, and their means are over the cations. The mean bond length averages each kind of bond's median. The formation energy is from the elements' crystals and molecules, with no correction. The electrons' responses are plain r²SCAN's. The spectrum is of independent electrons on a finer mesh, with the empty bands raised by HSE06's shift. Tauc's line is fitted where α is 30,000 to 200,000 per cm, and no gap is given where it ends well below the cells' lowest transitions. The index is at 633 nm, from ε∞ in a finite field, with that spectrum's dispersion.", "check_against_measurements": {"summary": "Against measurements on dense films and bulk glasses of oxides and oxynitrides, this method's mean error, and its root-mean-square error in a change, were: density 1% low and 5% (45 cases); Young's modulus 18% low and 21% (29 cases); index 1% high and 3% (34 cases); dielectric constant κ 3% low and 37% (76 cases); Tauc gap 13% low and 23% (31 cases, and 1 with no value). Over amorphous materials of all sorts, they were 1% high and 2% for 50 bond lengths, and 1% high and 13% for 53 coordination numbers. No formation energy or thermal conductivity was compared.", "properties": {"density": {"bar": "met", "least_change_taken_as_resolved": "12%"}, "Young's modulus": {"bar": "missed, with an error in a change of 21% (23% among films), against a bar of 11% and 64% for predicting no change", "least_change_taken_as_resolved": "26%"}, "refractive index": {"bar": "missed, with an error in a change of 4.1% among films, against a bar of 3.5% and 19% for predicting no change", "least_change_taken_as_resolved": "7%"}, "dielectric constant κ": {"bar": "missed, with an error in a change of 37% (45% among films), against a bar of 15% and 90% for predicting no change", "least_change_taken_as_resolved": "57%"}, "Tauc gap": {"bar": "missed, with an error in a change of 23%, against a bar of 9% and 39% for predicting no change", "least_change_taken_as_resolved": "26%"}, "mean bond length": {"bar": "missed, with an error in a change of 2.7% among films, against a bar of 2% and 22% for predicting no change", "least_change_taken_as_resolved": "4%"}, "mean coordination number": {"bar": "missed, with an error in a change of 13% (15% among films), against a bar of 10% and 69% for predicting no change", "least_change_taken_as_resolved": "17%"}}}, "known_limit": "In the comparison with measurements, five of nine films with much La or Zr had a calculated κ of 1.6 to 1.8 times the measured one, though two of LaLuO₃ had a third too little. So a rise in κ that comes from adding either may not be real.", "density_g_per_cm3": {"mean": 7.731, "standard_error": 0.068, "cells": 6}, "youngs_modulus_gpa": {"mean": 109.445, "standard_error": 3.361, "cells": 6}, "refractive_index": {"mean": 2.064, "standard_error": 0.012, "cells": 4}, "static_dielectric_constant": {"mean": 21.654, "standard_error": 1.04, "cells": 4}, "tauc_gap_ev": {"mean": 5.408, "standard_error": 0.06, "cells": 4}, "mean_coordination": {"mean": 6.593, "standard_error": 0.036, "cells": 6}, "mean_bond_length_angstrom": {"mean": 2.308, "standard_error": 0.004, "cells": 6}, "formation_energy_ev_per_atom": {"mean": -3.77, "standard_error": 0.006, "cells": 6}, "neighbours": {"Hf": {"O": {"number": 6.037, "median_distance_angstrom": 2.085}}, "La": {"O": {"number": 7.148, "median_distance_angstrom": 2.497}}, "O": {"Hf": {"number": 1.725, "median_distance_angstrom": 2.085}, "La": {"number": 2.042, "median_distance_angstrom": 2.497}}}, "spectrum": {"note": "Near and below the gap it includes the defect states that so fast a quench leaves.", "photon_energy_ev": [4.4, 4.9, 5.4, 5.9, 6.4, 6.9, 7.4, 7.9, 8.4], "epsilon_2": [0.0, 0.001, 0.042, 0.383, 1.467, 3.19, 4.482, 4.804, 4.879]}, "notes_on_the_results": {"remarks": ["2 of the 6 melts showed Bragg peaks at first, and ended amorphous only when cooled again, faster.", "HSE06's highest filled and lowest empty levels at Γ, which may be a defect's, lie 5.32, 5.21, 5.03, 4.93 eV apart in the cells. It puts the six levels on each side of the gap 1.13 eV further apart, on average, than r²SCAN does.", "Tauc's line is fitted to the cells' mean r²SCAN spectrum of independent electrons, raised by that much, where α is 30,000 to 200,000 cm⁻¹. α first reaches 10,000 cm⁻¹ at 5.55 eV and 100,000 cm⁻¹ at 6.20 eV.", "The cells' own indices are 2.031, 2.081, 2.061, 2.083, and those cells' mean density is 7.707 g/cm³."]}, "run_times": ["melt and quench on the learned potential PET-MAD-S 1.6, 6 runs (99 atoms): 11,687 to 22,250 s each on 4 vCPUs (AMD EPYC).", "r²SCAN+rVV10 relaxation in VASP, 6 runs (99 atoms): 528 to 6,086 s each on 16 vCPUs (AMD EPYC, Intel Xeon).", "r²SCAN response to a field in VASP, 4 runs (99 atoms): 1,940 to 4,527 s each on 16 vCPUs (AMD EPYC, Intel Xeon).", "r²SCAN+rVV10 force constants in VASP, 4 runs (99 atoms): 1,030 to 1,768 s each on 16 vCPUs (AMD EPYC, Intel Xeon).", "r²SCAN+rVV10 elastic constants in VASP, 6 runs (99 atoms): 1,671 to 4,473 s each on 16 vCPUs (AMD EPYC, Intel Xeon).", "HSE06 levels in VASP, 4 runs (99 atoms): 299 to 805 s each on 16 vCPUs (AMD EPYC, Intel Xeon).", "r²SCAN optical spectrum in VASP, 4 runs (99 atoms): 818 to 1,587 s each on 16 vCPUs (AMD EPYC, Intel Xeon)."]}